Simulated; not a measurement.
{"formula": "LaYCo2Si2", "space_group": "P4mm", "property": "plasma frequency and Fermi velocity", "method": {"name": "r²SCAN", "program": "The DFT code and BoltzTraP2 26.3.1", "known_error": "In our tests on 28 metals, its plasma frequencies missed the measured ones by 13% in the median and were mostly too high, most of all in the magnets Fe and FeSn, at 1.7 and 2.6 times the measured."}, "notes": ["BoltzTraP2 interpolated the bands from 1071 irreducible k-points. The sums over the Fermi surface are at 300 K, without spin–orbit coupling, averaged over magnetic domains. The plasma frequency is Drude's, unscreened. All electrons are taken to have one mean free path λ, which isn't calculated. Correlations that make electrons heavier are left out.", "These are the figures of the magnetic order that is given, and can change much with that order.", "The remaining notes are on the crystal's structure and ground state.", "r²SCAN puts the magnetic metals Cr, Fe and Co too low in energy beside many of their compounds, so one that has been made can seem unstable, most of all where that element is among its competing phases.", "r²SCAN can give a metal moments that are too large, or that the real one lacks, and can choose the wrong order."], "caution": "The crystal's structure or ground state is in some doubt; see the notes after the results.", "structure": {"cell": {"a": 4.032, "c": 6.97}, "sites": [["La", "1a", 0, 0, 0], ["Y", "1b", 0.5, 0.5, 0.3839], ["Co", "2c", 0.5, 0, 0.674], ["Si", "1a", 0, 0, 0.5021], ["Si", "1b", 0.5, 0.5, 0.8408]], "relaxed_in": "r²SCAN", "starting_structure": "a calculated one from the Open Quantum Materials Database"}, "values": {"plasma_frequency_eV": 2.0, "rms_fermi_velocity_1e5_m_per_s": 2.72, "resistivity_times_mean_free_path_1e-16_ohm_m2": 37.1, "lowest_plasma_frequency_eV": 1.36, "highest_plasma_frequency_eV": 2.25, "resistivity_times_mean_free_path_along_best_axis_1e-16_ohm_m2": 29.8, "resistivity_times_mean_free_path_along_worst_axis_1e-16_ohm_m2": 72.3}, "ground_state": {"method": "r²SCAN", "program": "dft", "energy_above_hull_meV_per_atom": 13, "magnetic_order": "antiferromagnetic", "kind_of_order_is_decided_in_this_method": false}, "notes_on_the_results": {"notes": ["The plasma frequency is 2.25 eV in the ab plane and 1.36 along c, with a root mean square of 2.00. On their own k-mesh, these sums have 0.39 states per eV and atom at the Fermi level.", "The resistivity times λ is 29.8 × 10⁻¹⁶ Ω m² in the ab plane and 72.3 along c, with a harmonic mean of 37.1.", "The remaining notes are on the crystal's structure and ground state.", "The magnetic order is undecided, since the lowest states are too close to rank with confidence.", "In its magnetic order, a distortion strains the crystal by up to 1.0%, which is averaged out in the structure that is given."]}, "run_times": {"this_property": ["r²SCAN single point with band energies, 8 runs (12 atoms, 360 k-points, spin-polarised): from 40 s (bands at 72 k-points) to 87 s (bands at 535 k-points) on 16 vCPUs (AMD EPYC), summing to 8.5 min.", "BoltzTraP2, band interpolation and Boltzmann transport, 4 runs (12 atoms, 14 bands): from 4 s (72 irreducible k-points) to 10 s (1,071 irreducible k-points) on 4 vCPUs (AMD EPYC), summing to 23 s.", "Together these used 2.3 vCPU-hours."]}}